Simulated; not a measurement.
{"formula": "Cu3(AsO4)2", "space_group": "P-1", "property": "band gap", "method": {"name": "HSE06, without phonons or spin–orbit coupling", "program": "dft", "known_error": "In our tests on nine magnetic oxides of copper, HSE06's gap was always wider than the measured one, by 1.4 eV on average."}, "notes": ["Whether the gap is direct is judged in the zone of the magnetic cell, which is twice as large as the crystal's primitive cell and folds its bands.", "Excitations within a partly filled d shell can absorb light far below this gap.", "The remaining notes are on the crystal's structure and ground state.", "r²SCAN can choose the wrong magnetic order, or give one to a crystal that really has none."], "values": {"band_gap_eV": 3.96, "gap_type": "indirect", "least_direct_gap_eV": 4.0, "sizes_of_the_largest_moments_within_atomic_spheres_μB": {"Cu": 0.77}}, "structure": {"cell": {"a": 5.039, "b": 5.499, "c": 6.345, "alpha": 71.34, "beta": 86.72, "gamma": 68.28}, "sites": [["Cu", "1a", 0, 0, 0], ["Cu", "2i", 0.2623, 0.1998, 0.3286], ["As", "2i", 0.3616, 0.346, 0.7824], ["O", "2i", 0.1424, 0.6636, 0.6394], ["O", "2i", 0.2159, 0.2126, 0.0234], ["O", "2i", 0.315, 0.6551, 0.1609], ["O", "2i", 0.3791, 0.1234, 0.6376]], "relaxed_in": "r²SCAN", "starting_structure": "a calculated one from the Materials Project"}, "ground_state": {"method": "r²SCAN", "program": "dft", "energy_above_hull_meV_per_atom": 0, "band_gap_eV": 1.43, "magnetic_order": "antiferromagnetic"}, "run_times": {"this_property": ["HSE06 single point with band energies (26 atoms, 24 k-points, bands at 2 k-points, spin-polarised): 6.7 min on 16 vCPUs (AMD EPYC)."]}}